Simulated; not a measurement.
{"material": "NbRh", "structure_type": "space group Pmma", "space_group": "Pmma (51)", "method": "Plane-wave PAW DFT, on a perfect, fully ordered crystal. r²SCAN, PBEsol and RPBE each relaxed it at 0 K within its space group, and searched its primitive cell for a lower electronic or magnetic state. Each keeps its own lattice. The main method is r²SCAN, whose lattice and moments any further method takes, with no such search. Spin–orbit coupling is left out unless it's named. Each film or square line is a flawless single crystal at 295 K, with the bulk's bands, and with walls that are assumed to scatter every electron diffusely. Grain boundaries, liners, surface states and confinement are left out, so the narrowest widths only show that model's limit. It's solved in the relaxation-time approximation, in which each state takes the transport time of the nearest patch of the Fermi surface in the bulk's full Boltzmann solution for scattering by phonons. A mean is over 192 evenly spread orientations, as for long grains in series.", "lab_check": "This model passed its lab check on elemental metals' films. With diffuse faces the main method differed from 16 measured rises in resistivity of thin single-crystal films, of 6 elemental metals and nearly all from one laboratory, by 39% on average (12 too low), where our limit for passing is 50%, and gave about half of the one magnet's. It differed from 12 less certain values by a factor of 1.5 on average. An earlier study of this model missed a stricter limit on more films. Lines are unchecked. No compound has a firm check.", "conventional_cell_by_method": {"r²SCAN": {"a_A": 13.6829, "b_A": 2.8442, "c_A": 4.8262}, "PBEsol": {"a_A": 13.5926, "b_A": 2.8245, "c_A": 4.7955}, "RPBE": {"a_A": 13.8285, "b_A": 2.8754, "c_A": 4.8762}}, "primitive_cell_in_r²SCAN": {"vectors_A": [[13.6829, 0.0, 0.0], [0.0, 2.8442, 0.0], [0.0, 0.0, 4.8262]], "fractional_sites": [["Nb", 0.25, 0.0, 0.0478], ["Nb", 0.75, 0.0, 0.9522], ["Nb", 0.0846, 0.0, 0.6709], ["Nb", 0.4154, 0.0, 0.6709], ["Nb", 0.9154, 0.0, 0.3291], ["Nb", 0.5846, 0.0, 0.3291], ["Rh", 0.25, 0.5, 0.5354], ["Rh", 0.75, 0.5, 0.4646], ["Rh", 0.0827, 0.5, 0.1728], ["Rh", 0.4173, 0.5, 0.1728], ["Rh", 0.9173, 0.5, 0.8272], ["Rh", 0.5827, 0.5, 0.8272]]}, "doubts": ["Some of these results are doubtful; see the notes after them."], "largest_difference_from_a_fuller_solution_on_the_Cartesian_axes_at_5_to_20_nm_percent": {"PBEsol": 1.6}, "widths_nm": [2, 3, 4, 5, 7, 10, 15, 20, 30, 50], "mean_resistivity_uohm_cm": {"PBEsol": {"bulk": 35.3, "film": [58.2, 50.7, 46.8, 44.4, 41.7, 39.6, 38.1, 37.4, 36.6, 36.1], "line": [80.4, 65.3, 57.6, 53.0, 47.7, 43.8, 40.8, 39.4, 38.0, 36.9]}}, "least_and_most_of_the_orientations_tried_in_PBEsol_uohm_cm": {"film": {"5 nm": [30.5, 62.9], "10 nm": [27.9, 55.8], "20 nm": [26.7, 52.3]}, "line": {"5 nm": [36.3, 72.1], "10 nm": [30.6, 60.4], "20 nm": [28.0, 54.6]}}, "by_top_face_in_PBEsol_uohm_cm": {"(001), with the current along [010]": {"film": {"5 nm": 37.0, "10 nm": 34.3, "20 nm": 32.7}, "line": {"5 nm": 41.0, "10 nm": 36.3, "20 nm": 33.8}}, "(001), with the current at right angles to [010]": {"film": {"5 nm": 62.9, "10 nm": 55.8, "20 nm": 52.3}, "line": {"5 nm": 71.6, "10 nm": 60.1, "20 nm": 54.4}}, "(100), with the current along [010]": {"film": {"5 nm": 35.8, "10 nm": 33.5, "20 nm": 32.4}, "line": {"5 nm": 41.0, "10 nm": 36.3, "20 nm": 33.8}}, "(100), with the current at right angles to [010]": {"film": {"5 nm": 31.2, "10 nm": 28.2, "20 nm": 26.8}, "line": {"5 nm": 36.3, "10 nm": 30.6, "20 nm": 28.0}}, "(010), with the current along [001]": {"film": {"5 nm": 30.5, "10 nm": 27.9, "20 nm": 26.7}, "line": {"5 nm": 36.3, "10 nm": 30.6, "20 nm": 28.0}}, "(010), with the current at right angles to [001]": {"film": {"5 nm": 58.0, "10 nm": 53.4, "20 nm": 51.2}, "line": {"5 nm": 71.6, "10 nm": 60.1, "20 nm": 54.4}}, "(110), with the current along [001]": {"film": {"5 nm": 30.7, "10 nm": 28.0, "20 nm": 26.7}, "line": {"5 nm": 36.4, "10 nm": 30.7, "20 nm": 28.0}}, "(110), with the current at right angles to [001]": {"film": {"5 nm": 58.1, "10 nm": 53.0, "20 nm": 50.6}, "line": {"5 nm": 71.4, "10 nm": 59.5, "20 nm": 53.7}}, "(101), with the current along [010]": {"film": {"5 nm": 37.1, "10 nm": 34.2, "20 nm": 32.7}, "line": {"5 nm": 41.1, "10 nm": 36.3, "20 nm": 33.8}}, "(101), with the current at right angles to [010]": {"film": {"5 nm": 60.1, "10 nm": 53.0, "20 nm": 49.5}, "line": {"5 nm": 68.5, "10 nm": 57.1, "20 nm": 51.6}}, "(011), with the current along [01-1]": {"film": {"5 nm": 35.5, "10 nm": 31.0, "20 nm": 28.9}, "line": {"5 nm": 40.6, "10 nm": 33.5, "20 nm": 30.1}}, "(011), with the current at right angles to [01-1]": {"film": {"5 nm": 60.2, "10 nm": 54.4, "20 nm": 51.6}, "line": {"5 nm": 72.1, "10 nm": 60.4, "20 nm": 54.6}}, "(111), with the current along [01-1]": {"film": {"5 nm": 35.4, "10 nm": 31.0, "20 nm": 28.9}, "line": {"5 nm": 40.6, "10 nm": 33.5, "20 nm": 30.1}}, "(111), with the current at right angles to [01-1]": {"film": {"5 nm": 59.9, "10 nm": 53.9, "20 nm": 51.1}, "line": {"5 nm": 71.7, "10 nm": 59.9, "20 nm": 54.0}}}, "no_result": {"r²SCAN": "Its harmonic phonons have imaginary modes, of up to 8.3i meV, beside which the resistivity has no converged value. With any such modes left out, the bulk's mean came to 40.1 µΩ cm at 295 K, which may be far off.", "RPBE": "Its harmonic phonons have imaginary modes, of up to 4.9i meV, beside which the resistivity has no converged value. With any such modes left out, the bulk's mean came to 41.1 µΩ cm at 295 K, which may be far off.", "r²SCAN with spin–orbit coupling": "Its harmonic phonons have imaginary modes, of up to 8.3i meV, beside which the resistivity has no converged value. With any such modes left out, the bulk's mean came to 41.4 µΩ cm at 295 K, which may be far off."}, "mean_resistivity_of_a_10_nm_line": {"over_copper's_in_the_same_functional": {"PBEsol": 5.46}}, "mean_resistivity_of_a_5_nm_line": {"over_copper's_in_the_same_functional": {"PBEsol": 3.69}}, "notes_on_the_results": {"doubts": ["Its lattice has imaginary harmonic phonons at 295 K in r²SCAN, RPBE and r²SCAN with spin–orbit coupling, of up to 8.3i meV. Whether the real crystal keeps this structure wasn't calculated."]}, "run_times": ["r²SCAN relaxation of the crystal, with a search for lower electronic states, in the DFT code (12 atoms): 354 s on 32 vCPUs (AMD EPYC 9755).", "PBEsol relaxation of the crystal, with a search for lower electronic states, in the DFT code (12 atoms): 225 s on 32 vCPUs (AMD EPYC 9755).", "RPBE relaxation of the crystal, with a search for lower electronic states, in the DFT code (12 atoms): 178 s on 32 vCPUs (AMD EPYC 9755).", "r²SCAN phonons and phonon-limited resistivity, in the DFT code (12 atoms): 242 s on one H100.", "PBEsol phonons and phonon-limited resistivity, in the DFT code (12 atoms): 7,783 s on 32 vCPUs (Intel Xeon).", "RPBE phonons and phonon-limited resistivity, in the DFT code (12 atoms): 243 s on one H100.", "r²SCAN with spin–orbit coupling phonons and phonon-limited resistivity, in the DFT code, in which at least one calculation stopped for want of memory: 13,038 s on 32 vCPUs (AMD EPYC).", "r²SCAN with spin–orbit coupling phonons and phonon-limited resistivity, in the DFT code (12 atoms): 1,094 s on one H100."]}